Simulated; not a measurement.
{"formula": "Sr2Au3Zn4Al", "space_group": "P-4m2", "property": "Bader charges", "method": {"name": "r²SCAN, with Bader's analysis of the density", "program": "our DFT code", "known_error": "In our tests on over 100 crystals, our DFT code's and VASP's mean charges of an element differed by 0.01 e in the median, and by about 0.3 e at most, in perchlorates, where our DFT code's match a calculation with all the electrons."}, "notes": ["Sites are numbered by element in the order of the structure's list, and are given only where an element's atoms differ by 0.05 e or more.", "A Bader charge is not an oxidation state: in a salt it's usually smaller, and in an alloy it also counts how the atoms share the space.", "Our own script averages the atoms' charges, and gives any maximum of the density on a bond between two like atoms of a non-metal or metalloid to those atoms.", "Electrons between the atoms, as in an electride, count as an atom's unless the density has a maximum there.", "The values leave out spin–orbit coupling."], "structure": {"cell": {"a": 4.311, "c": 11.244}, "sites": [["Sr", "2g", 0, 0.5, 0.2503], ["Au", "1a", 0, 0, 0], ["Au", "2g", 0, 0.5, 0.6343], ["Zn", "1c", 0.5, 0.5, 0.5], ["Zn", "1d", 0, 0, 0.5], ["Zn", "2g", 0, 0.5, 0.8668], ["Al", "1b", 0.5, 0.5, 0]], "relaxed_in": "r²SCAN", "starting_structure": "a calculated one from the Alexandria database"}, "values": {"mean_charges_e": {"Sr": 1.43, "Au": -1.17, "Zn": -0.01, "Al": 0.69}, "charges_of_unlike_sites_e": {"Zn1": 0.28, "Zn2": 0.27, "Zn3": -0.29}, "mean_basin_volumes_Å3": {"Sr": 18.9, "Au": 28.3, "Zn": 17.5, "Al": 16.2}}, "ground_state": {"method": "r²SCAN", "program": "our DFT code", "energy_above_hull_meV_per_atom": 39, "magnetic_order": "none"}, "run_times": {"this_property": ["Our DFT code, r²SCAN single point with Bader charges (10 atoms, 384 k-points): 41 s on 4 vCPUs (AMD EPYC)."]}}